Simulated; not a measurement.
{"formula": "LaYMg2Au4", "space_group": "R-3m", "property": "Mössbauer parameters", "of": {"nucleus": "197Au"}, "method": {"name": "r²SCAN", "program": "dft", "known_error": "Those of linear gold(I) were 11 to 38% too small, and those of square-planar gold(III) up to 1.9 mm/s off, most of all where the measured one is near zero."}, "notes": ["Spin–orbit coupling is left out, which can move the gradients at and beside Au. In our tests it moved some heavy elements' by next to nothing, and Bi's in Bi₂Se₃ by over half.", "The line was fitted to shifts from −1.47 to +2.45 mm/s, so one outside that range may be further off."], "structure": {"cell": {"a": 4.726, "c": 27.38}, "sites": [["La", "3a", 0, 0, 0], ["Y", "3b", 0, 0, 0.5], ["Mg", "6c", 0, 0, 0.2435], ["Au", "6c", 0, 0, 0.1168], ["Au", "6c", 0, 0, 0.3931]], "relaxed_in": "r²SCAN", "starting_structure": "a calculated one from the Alexandria database"}, "values": {"sites": {"Au1": {"isomer_shift_mm_per_s": null, "quadrupole_splitting_mm_per_s": 1.18, "Vzz_1e21_V_per_m2": 11.2, "asymmetry": 0, "Vzz_axis": "along c"}, "Au2": {"isomer_shift_mm_per_s": null, "quadrupole_splitting_mm_per_s": 1.73, "Vzz_1e21_V_per_m2": 16.3, "asymmetry": 0, "Vzz_axis": "along c (towards a neighbouring Y)"}}}, "ground_state": {"method": "r²SCAN", "program": "dft", "energy_above_hull_meV_per_atom": 15, "magnetic_order": "none"}, "notes_on_the_results": {"notes": ["The parameters are for atoms at rest. Velocities are for the γ ray of 77.3 keV. The splitting has the sign of eQVzz, for the ground level's tabulated quadrupole moment Q of +547 mb (Stone, IAEA, INDC(NDS)-0833, 2021). A site's number counts its element's sites in the structure's order.", "At Au1 the isomer shift comes out as +5.56 mm/s.", "At Au2 the isomer shift comes out as +6.15 mm/s.", "By Löwdin's projections in the DFT code, Au1's d orbitals hold 9.70 electrons, and dxy + dx²−y² − (dxz + dyz)/2 − dz² is 0.00, with z along the axis of Vzz; Au2's d orbitals hold 9.68 electrons, and dxy + dx²−y² − (dxz + dyz)/2 − dz² is +0.02, with z along the axis of Vzz. These counts move charge from anions to cations, so they compare only between sites with like neighbours, and to about 0.03 electron. A positive imbalance makes Vzz more positive, but uneven p orbitals, which aren't counted, often outweigh it.", "The isomer shift is against a source in Pt, from the density at the nucleus by a straight line that is fitted to the measured shifts of 12 sites. It misses those by nearly a fifth of their range, so the shift isn't given as a value."]}, "run_times": {"this_property": ["r²SCAN single point with electric field gradients (8 atoms, 2,700 k-points): 2.6 min on 4 vCPUs (Intel Xeon).", "r²SCAN single point with electric field gradients on a coarser k-mesh as a check (8 atoms, 1,323 k-points): 48 s on 4 vCPUs (Intel Xeon).", "r²SCAN single point (8 atoms, 578 k-points): 29 s on 4 vCPUs (AMD EPYC).", "Together these used 15 vCPU-minutes."]}}